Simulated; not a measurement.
{"material": "In₀.₈₁₂₅Al₀.₁₈₇₅P/Hg₀.₀₆₂₅Mg₀.₉₃₇₅S₀.₇₅Se₀.₂₅ on In₀.₈₁₂₅Al₀.₁₈₇₅P(110)", "family": "junctions between semiconductors of different families", "design": {"substrate": "In0.8125Al0.1875P", "face": "110", "first": "In0.8125Al0.1875P", "second": "Hg0.0625Mg0.9375S0.75Se0.25"}, "method": "VASP, version 6.6.1. Each layer is strained to the substrate's lattice and relaxed in r²SCAN+rVV10, an alloy as one quasirandom cell of 32 atoms. Its band edges are HSE06's, plus the shift that spin–orbit coupling gives the valence edge at Γ in r²SCAN. An alloy's conduction edge is the centre of its lowest valley, by our own unfolding of the cell's states. A cubic alloy's valence edge comes from the centre of its cell's three top levels, which our own code splits again by the standard three-band formula, with the parent crystals' calculated splitting under that strain and the cell's own strength of spin–orbit coupling. A superlattice of the two, of 24 to 128 atoms and relaxed in r²SCAN, lines them up by the electrostatic potential at its inner atoms. Our own optimiser moves the atoms, and a step whose electrons don't converge is discarded and repeated with another algorithm.", "check_against_measurements": {"summary": "Against 14 measured junctions between families, the barrier for holes missed by 0.38 eV on average and by up to 0.75. Ten have germanium or its tin alloy as one side, six of them from one laboratory, and all ten steps came out too large in size. Only two join a III–V to a II–VI, and both came out about 0.2 eV too small. The other two, with silicon and copper chloride, came out 0.6 eV too small, and silicon-rich layers were left out of these rules after that was seen. Ten were measured on (001), where the offset depends on the interface's make-up, and all were calculated on (110). Barriers for electrons missed by 0.34 on average, their changes were no better than predicting none, and the gaps weren't scored.", "properties": {"barrier for holes": {"bar": "missed, with values 0.38 eV off on average against a bar of 0.34, though its error in a change is 0.17 where predicting no change has 0.49", "least_change_taken_as_resolved": "0.65 eV"}}, "failed": {"barrier for electrons": "an error in a change of 0.34 eV, against a bar of 0.17 and 0.33 for predicting no change"}}, "no_result": "The relaxation of Hg₀.₀₆₂₅Mg₀.₉₃₇₅S₀.₇₅Se₀.₂₅ did not settle in 22 steps.", "run_times": ["r²SCAN+rVV10 relaxation of a strained layer in VASP (32 atoms): 1,347 s on 16 vCPUs (Intel Xeon).", "r²SCAN and HSE06 levels of a strained layer in VASP (32 atoms): 1,823 s on 16 vCPUs (AMD EPYC).", "r²SCAN levels of a strained layer, without and with spin–orbit coupling, in VASP (32 atoms): 635 s on 16 vCPUs (AMD EPYC).", "r²SCAN+rVV10 relaxation of a strained layer in VASP, with no result: 6,829 s on 16 vCPUs (AMD EPYC)."]}